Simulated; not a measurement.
{"formula": "Dy2SiO4Se", "space_group": "Pbcm", "property": "effective masses", "method": {"name": "r²SCAN without spin–orbit coupling or phonons, as the bare bands' conductivity masses, averaged over each edge's carriers at 300 K", "program": "Our DFT code and BoltzTraP2 26.3.1", "known_error": "We have no test with 4f electrons in the core, and in our tests against HSE06 with spin–orbit coupling, r²SCAN's mean masses were 8% off for the electrons of 12 semiconductors and 13% off for the holes of nine, which were mostly too light."}, "notes": ["A carrier's mass is the harmonic mean over directions.", "The distance to the next band is the least at one k-point, among the states within 0.1 eV of the edge.", "Real 4f levels, which are left out, can lie within the gap, and then take the place of a band edge.", "The remaining notes are on the crystal's structure and ground state.", "Dy is calculated as trivalent, with its 4f electrons held in the core, so their moment and levels are left out. Its PAW file is pslibrary's, regenerated with an added f projector that was set by agreement with VASP.", "The gap in r²SCAN is usually too narrow, but the 4f levels that are left out, above all Pr's and Tb's, can really lie inside a wide gap, and make the real one narrower still."], "values": {"electron_mass_mₑ": 1.5, "electron_masses_by_direction_mₑ": {"along a": 1.2, "along c": 1.4, "along b": 2.1}, "electron_density_of_states_mass_mₑ": 3.1, "effective_density_of_conduction_states_at_300_K_per_cm3": 1.4e+20, "conduction_bottom_at": "Γ", "distance_to_the_next_conduction_band_eV": 0.02, "hole_mass_mₑ": 0.95, "hole_masses_by_direction_mₑ": {"along b": 0.33, "along a": 20, "along c": 25}, "hole_density_of_states_mass_mₑ": 4.6, "effective_density_of_valence_states_at_300_K_per_cm3": 2.5e+20, "valence_top_at": "Γ", "distance_to_the_next_valence_band_eV": 0.0}, "structure": {"cell": {"a": 5.998, "b": 6.927, "c": 10.76}, "sites": [["Dy", "4c", 0.1079, 0.25, 0], ["Dy", "4d", 0.3687, 0.5292, 0.25], ["Si", "4c", 0.6124, 0.25, 0], ["O", "8e", 0.2245, 0.5691, 0.032], ["O", "8e", 0.4458, 0.2398, 0.6204], ["Se", "4d", 0.076, 0.8752, 0.25]], "relaxed_in": "r²SCAN", "starting_structure": "a calculated one from the Materials Project"}, "ground_state": {"method": "r²SCAN", "program": "our DFT code", "energy_above_hull_meV_per_atom": 0, "magnetic_order_without_4f_moments": "none"}, "run_times": {"this_property": ["Our DFT code, r²SCAN single point with band energies, 6 runs (32 atoms, 24 k-points): from 17 s (bands at 30 k-points) to 69 s (bands at 320 k-points) on 16 vCPUs (AMD EPYC), summing to 4.7 min.", "Our DFT code, r²SCAN single point with band energies (32 atoms, 24 k-points, bands at 1 k-point): 15 s on 4 vCPUs (AMD EPYC).", "BoltzTraP2, band interpolation and Boltzmann transport (32 atoms, 6 bands, 671 irreducible k-points): 10 s on 4 vCPUs (Intel Xeon).", "Together these used 77 vCPU-minutes."]}}